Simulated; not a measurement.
{"formula": "Bi1.267As0.733Te3", "space_group": "R-3m", "property": "random alloy", "of": {"alloy": "(Bi1-xAsx)2Te3", "x": 0.367}, "method": {"name": "r²SCAN+rVV10 on a special quasirandom cell of 75 atoms, at 0 K and without the entropy of mixing; the gap is HSE06's without spin–orbit coupling, self-consistent on one k-point, plus what a dense mesh adds in the end members, and with degenerate band edges averaged", "program": "The DFT code, and icet 4.0 for the arrangement", "known_error": "In our tests on 56 compounds of Tl, Pb or Bi, HSE06 without spin–orbit coupling missed the measured gap by 0.5 eV on average, and was usually too wide; in 15 alloys, mostly of tetrahedral semiconductors, its bowing was 0.2 eV off on average."}, "notes": ["A point with no name holds a band edge of an end member, and in the alloy may lie on a valley's slope.", "The distances are means over each shared site's 6 nearest atoms.", "The formation energy is relative to rhombohedral Bi, grey As and trigonal Te.", "Our list of phases has no other structure of this formula, so none was compared.", "Coordinates of k are in the reciprocal axes of the conventional cell."], "caution": "Some of these results are doubtful; see the notes after them.", "structure": {"cell": {"a": 4.281, "c": 31.257}, "sites": [[{"Bi": 0.633, "As": 0.367}, "6c", 0, 0, 0.3978], ["Te", "3a", 0, 0, 0], ["Te", "6c", 0, 0, 0.2157]], "relaxed_in": "r²SCAN+rVV10", "starting_structure": "one between the relaxed Bi2Te3 and As2Te3, both begun in the structure of Bi2Te3, which is a measured one from the Crystallography Open Database"}, "values": {"band_gap_eV": 0.86, "band_gap_with_spin_orbit_eV": null, "gap_type": null, "valence_top_at": "Γ", "conduction_bottom_at": "Γ", "gaps_to_the_conduction_edge_at_other_points_eV": {"near k = (0, 0.1, 1.18)": 0.96, "zone-boundary point k = (0.5, 0, 0.5)": 1.07, "near k = (0.13, 0.13, 0)": 1.1}, "bowing_at_this_x_eV": 0.18, "end_members_gaps_in_this_structure_eV": {"Bi2Te3": 0.86, "As2Te3": 0.52}, "mixing_energy_meV_per_atom": 14.9, "interaction_parameter_eV_per_shared_site": 0.16, "formation_energy_eV_per_atom": -0.153, "density_g_per_cm3": 7.05, "volume_Å3_per_atom": 33.07, "volume_above_vegards_law_percent": 1.8, "mean_nearest_neighbour_distances_Å": {"Bi–Te": 3.14, "As–Te": 3.0}}, "ground_state": {"method": "r²SCAN+rVV10", "program": "dft", "energy_above_hull_meV_per_atom": 19}, "notes_on_the_results": {"notes": ["The direct and indirect gaps are too close to tell which is the smaller.", "The gap with spin–orbit coupling has no value, since an end member's gap in r²SCAN+rVV10 is too narrow for the coupling's change to be told.", "The bowing is of the gap at Γ, which is 0.86 eV in Bi2Te3 and 0.97 in As2Te3.", "Among measured and predicted phases the hull is of another form of Bi2Te3 (R-3m) and As2Te3 (C2/m), and lies 4 meV per atom below the end members in this structure, from which the mixing energy is taken.", "The structure is the supercell's average, in Bi2Te3's symmetry, and the atoms lie up to 0.36 Å from its sites. A learned potential took the relaxation's first steps, and DFT finished it."]}, "run_times": {"this_property": ["r²SCAN+rVV10 single point, 7 runs (5 atoms): from 10 s (100 k-points) to 25 s (100 k-points, spin-polarised) on 4 vCPUs, summing to 2.1 min.", "r²SCAN+rVV10 relaxation, 7 runs (5 atoms): from 28 s (64 k-points, 5 steps) to 67 s (121 k-points, 10 steps) on 4 vCPUs, summing to 5.2 min.", "r²SCAN+rVV10 relaxation, 3 runs: from 18 s (5 atoms, 338 k-points, 6 steps) to 75 min (75 atoms, 2×2×2 k-mesh, 11 steps) on 16 vCPUs, summing to 76 min.", "r²SCAN+rVV10 single point with band energies, 8 runs (5 atoms): from 8 s (144 k-points, bands at 23 k-points) to 20 s (144 k-points, bands at 94 k-points) on 4 vCPUs, summing to 2.0 min.", "r²SCAN+rVV10 single point with band energies (75 atoms, 1 k-point, bands at 13 k-points): 23 min on 16 vCPUs (Intel Xeon).", "r²SCAN+rVV10+SOC single point with band energies, 3 runs (5 atoms): from 28 s (100 k-points, bands at 6 k-points) to 45 s (15 k-points, bands at 8 k-points) on 4 vCPUs (Intel Xeon), summing to 1.8 min.", "r²SCAN+rVV10+SOC single point with band energies (5 atoms, 100 k-points, with a search for the band edges): 66 s on 16 vCPUs (Intel Xeon).", "The learned potential PET-MAD, first guess at the structure, which DFT may not use (5 atoms): 10 s on 4 vCPUs (Intel Xeon).", "The learned potential PET-MAD, relaxations of the shaken end members, with the choice of their supercell (75 atoms): 31 s on 4 vCPUs (Intel Xeon).", "HSE06 single point with band energies, 4 runs (5 atoms, bands at 8 k-points): from 76 s (100 k-points) to 2.0 min (15 k-points) on 16 vCPUs (Intel Xeon), summing to 6.2 min.", "icet and the learned potential PET-MAD, search for a special quasirandom structure, and its relaxation to start DFT from (75 atoms): 44 s on 4 vCPUs (Intel Xeon).", "HSE06 single point with unfolded bands (75 atoms, 1 k-point, bands at 4 k-points): 27 min on 32 vCPUs (AMD EPYC).", "HSE06 single point with unfolded bands (75 atoms, 1 k-point, bands at 1 k-point): 37 min on 60 vCPUs (Intel Xeon).", "Together these used 80 vCPU-hours.", "Of these, the runs added for a random alloy's supercell used 80 vCPU-hours.", "Its runs, timed or not, include those on its pure end members."]}}